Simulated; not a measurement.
{"formula": "VCo6Ga", "space_group": "P4/mmm", "property": "magnetic ordering temperature, exchange couplings and magnons", "method": {"name": "r²SCAN linear response, with a classical Monte Carlo", "program": "The DFT code and UppASD 6.0.2"}, "notes": ["The spins are turned slightly, with all the electrons free to relax, and the energy is mapped on E = −Σ J e·e over pairs of unit vectors, so a positive J favours parallel spins.", "The Curie–Weiss temperature is much rougher than an ordering temperature, and can have the wrong sign where couplings compete.", "A coupling's neighbours are the number of such pairs that an atom of its first site has, on average.", "An element's sites are numbered as they come in the structure.", "The remaining notes are on the crystal's structure and ground state.", "r²SCAN puts the magnetic metals Cr, Fe and Co too low in energy beside many of their compounds, so one that has been made can seem unstable, most of all where that element is among its competing phases.", "r²SCAN can give a metal moments that are too large, or that the real one lacks, and can choose the wrong order."], "caution": "Some of these results are doubtful; see the notes after them.", "values": {"curie_temperature_K": 794, "mean_field_temperature_K": 1100, "curie_weiss_temperature_K": -378, "model_keeps_the_order": true, "magnon_bandwidth_meV": 669, "spin_wave_stiffness_meV_Å2": 638, "exchange_stiffness_pJ_per_m": 19, "mean_spins_with_what_they_induce_μB": {"V": 1.54, "Co1": 1.31, "Co2": 1.51, "Co3": 1.38}, "chief_couplings": [{"pair": "V–Co3", "distance_Å": 2.49, "neighbours": 8, "spins": "opposed", "J_meV": -42.7}, {"pair": "V–Co3", "distance_Å": 4.35, "neighbours": 16, "spins": "opposed", "J_meV": -4.9}, {"pair": "Co1–Co3", "distance_Å": 2.49, "neighbours": 8, "spins": "parallel", "J_meV": 16.1}, {"pair": "V–Co1", "distance_Å": 2.52, "neighbours": 4, "spins": "opposed", "J_meV": -26.1}, {"pair": "Co3–Co3", "distance_Å": 2.52, "neighbours": 4, "spins": "parallel", "J_meV": 17.9}, {"pair": "Co3–Co3", "distance_Å": 3.49, "neighbours": 1, "spins": "parallel", "J_meV": -2.6}, {"pair": "Co2–Co3", "distance_Å": 2.54, "neighbours": 8, "spins": "parallel", "J_meV": 19.9}, {"pair": "V–V", "distance_Å": 3.57, "neighbours": 4, "spins": "parallel", "J_meV": -17.9}]}, "structure": {"cell": {"a": 3.568, "c": 7.095}, "sites": [["V", "1a", 0, 0, 0], ["Co", "1c", 0.5, 0.5, 0], ["Co", "1d", 0.5, 0.5, 0.5], ["Co", "4i", 0, 0.5, 0.2457], ["Ga", "1b", 0, 0, 0.5]], "relaxed_in": "r²SCAN", "starting_structure": "a guess, made by putting other elements into another crystal's structure, and relaxing or resizing it with learned potentials"}, "ground_state": {"method": "r²SCAN", "program": "dft", "energy_above_hull_meV_per_atom": 130, "magnetic_order": "ferrimagnetic"}, "notes_on_the_results": {"notes": ["In this calculation it is a metal.", "All of one atom's couplings add up to: V +503, Co1 +238, Co2 +183, Co3 +226 meV. In such a sum each counts as positive where it favours this order. The model fades them out between 12 and 24 Å, and each sum is of the faded ones, though the chief couplings are given whole. In the model, parallel spins lie 172 meV per spin above this order, with the structure held.", "In the model this order is stable against every small turn, so no spiral, canting or other order lies lower.", "Couplings that oppose this order cancel 32% of those that favour it. The Monte Carlo's figure is sensitive to errors in that share. In a ferrimagnet the Curie–Weiss temperature describes only the susceptibility far above the transition, and says little about the transition itself.", "The magnons are from linear spin-wave theory without anisotropy. Their stiffness is the geometric mean of three principal values that run from 560 to 680 meV Å². The higher magnons would be broadened by the electrons' spin flips.", "The response is on a k-mesh of 1,000 points, with a smearing of 0.1 eV.", "A metal's distant couplings converge slowly. In our test on 142 metals of up to 16 atoms, by the force theorem, a k-mesh 1.5 times as fine, with the couplings faded out by 36 Å, changed the mean-field temperature by a median 1%. It changed those stiffnesses and magnon speeds that we would give as values by a median 3%, and one in ten by over 14%, and it reversed the order's stability against small turns in 9 of the metals."]}, "run_times": {"this_property": ["r²SCAN single point (8 atoms, 192 k-points, spin-polarised, light settings): 15 s on 4 vCPUs (Intel Xeon).", "r²SCAN single point with exchange couplings (8 atoms, 1,000 k-points, spin-polarised): 13 min on 4 vCPUs (Intel Xeon).", "UppASD, classical Heisenberg Monte Carlo temperature scan with the model's ground state and spin waves (7 spins and 15,727 couplings per cell, supercells of some thousands of spins): 15 min on 4 vCPUs (AMD EPYC).", "Together these used 1.8 vCPU-hours."]}}